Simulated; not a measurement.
{"formula": "Lu2Cu2O5", "space_group": "Pna2_1", "property": "vacancy", "of": {"defect": "Lu vacancy", "site": ["Lu", "4a", 0.208, 0.2168, 0.3288], "charge": 0}, "method": {"name": "r²SCAN supercell, relaxed in a fixed cell", "program": "dft", "known_error": "In 25 pure metals the vacancy's energy was 0.3 eV from the measured one on average and up to 1.1 eV off, and five vacancies other than O's in compounds with a gap were 0.2 to 1.1 eV too low; no alloy or metallic compound was checked, and of magnetic compounds only two oxides, whose O vacancies were 0.3 and 0.9 eV too high."}, "notes": ["It is in an antiferromagnetic supercell of 108 atoms that repeats every 10.2 Å.", "In the compound the chemical potential of Lu is at most its element's, and wherever it is lower, the vacancy costs less by as much.", "Only the neutral defect was calculated, though in a crystal with a gap a charged one may cost less.", "An element's sites are numbered in the order in which the structure lists them.", "The remaining notes are on the crystal's structure and ground state.", "r²SCAN can choose the wrong magnetic order, or give one to a crystal that really has none."], "caution": "Some of these results are doubtful; see the notes after them.", "structure": {"cell": {"a": 10.689, "b": 3.404, "c": 12.34}, "sites": [["Lu", "4a", 0.0423, 0.2174, 0], ["Lu", "4a", 0.208, 0.2168, 0.3288], ["Cu", "4a", 0.0112, 0.3436, 0.7173], ["Cu", "4a", 0.2382, 0.1516, 0.612], ["O", "4a", 0.0712, 0.2806, 0.5665], ["O", "4a", 0.076, 0.724, 0.3572], ["O", "4a", 0.1248, 0.3255, 0.1645], ["O", "4a", 0.1782, 0.2139, 0.7633], ["O", "4a", 0.1743, 0.7193, 0.9723]], "relaxed_in": "r²SCAN", "starting_structure": "a measured one from the Crystallography Open Database"}, "values": {"formation_energy_with_its_atom_put_in_its_element_eV": 11.13, "the_same_with_no_atom_moved_eV": 13.43, "element_as": "hcp Lu (space group P6_3/mmc, ferromagnetic in r²SCAN, unlike the real metal; the moments lower that metal by about 25 meV per Lu atom)", "change_of_net_moment_muB": 1.0}, "ground_state": {"method": "r²SCAN", "program": "dft", "energy_above_hull_meV_per_atom": 33, "magnetic_order": "antiferromagnetic"}, "notes_on_the_results": {"notes": ["Of the sites that DFT relaxed, the cheapest is Lu2.", "Relaxing moves the nearest atoms: 6 O by 0.05 to 0.61 Å outwards. The distances that shorten by 0.4 Å or more, to under 3.6 Å, are 1 Lu–O from 3.87 to 3.35 Å, 1 Cu–O from 3.50 to 2.83 Å, 1 O–O from 3.40 to 3.00 Å and 1 O–O from 3.92 to 3.41 Å.", "The crystal's gap in r²SCAN is 1.47 eV, and the vacancy leaves 6.0 empty states in it, about 0.8 eV above the valence band. Its filled levels lie up to about 0.2 eV above the valence band.", "Many real oxides, nitrides and halides trap a hole on one or two anions beside a cation's vacancy, and a functional without exact exchange tends to spread it. So such a vacancy's empty levels may lie much deeper in the gap, and nothing here shows that it is a shallow acceptor.", "A learned potential (PET-OMat) gave DFT its first guesses, and found no other low minimum by pushing the atoms around this vacancy. DFT also started from the undistorted crystal, and that gave the form that counts. 16 further starting structures for DFT had a new bond between two of the vacancy's anions, or one anion moved into the empty site. Those gave no clearly lower form. Also relaxed: Lu2 from its first guess, 0.03 eV higher (its largest move is O's 0.68 Å and its shortest new contact is Cu–O at 2.77 Å); Lu1 from its first guess, 0.05 eV higher (its largest move is O's 0.76 Å and its shortest new contact is Cu–O at 2.73 Å); Lu1 from a starting structure with bonded anions, 0.07 eV higher (its largest move is O's 0.69 Å and its shortest new contact is Cu–O at 2.76 Å); Lu1 from a starting structure with an anion in the empty site, 0.10 eV higher; Lu1 from a starting structure with an anion in the empty site, 0.20 eV higher; Lu2 from a starting structure with bonded anions, 2.09 eV higher; Lu1 from a starting structure with bonded anions, 2.14 eV higher; Lu2 from a starting structure with bonded anions, 2.71 eV higher; Lu1 from a starting structure with bonded anions, 2.73 eV higher; Lu2 from a starting structure with bonded anions, 2.99 eV higher; Lu1 from a starting structure with bonded anions, 3.02 eV higher.", "The remaining notes are on the crystal's structure and ground state.", "Without a U, the gap in r²SCAN of a compound with moments on an open d shell can be several times too narrow."]}, "run_times": {"this_property": ["The learned potential PET-OMat, relaxations of a supercell with a vacancy (107 atoms, 2 defect positions): 2.0 min on 16 vCPUs (AMD EPYC).", "r²SCAN relaxation in a fixed cell, 21 runs (4 k-points, spin-polarised): from 1.8 min (107 atoms, 11 steps) to 10 min (107 atoms, 19 steps) on 16 vCPUs, summing to 2.0 h.", "r²SCAN single point, 10 runs (spin-polarised): from 37 s (36 atoms, 81 k-points) to 5.1 min (107 atoms, 3×3×3 k-mesh) on 16 vCPUs, summing to 30 min.", "r²SCAN single point (36 atoms, 12 k-points, spin-polarised): 70 s on 4 vCPUs (Intel Xeon).", "Together these used 41 vCPU-hours.", "Its runs, timed or not, include those on the perfect crystal, but not any shared ones behind its element's energy."]}}